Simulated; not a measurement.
{"material": "I4/mmm MoSi₂(101) on Pbcn W₂C(101)", "family": "joints between two conductors", "design": {"substrate": "W2C", "film": "MoSi2", "fit": 1}, "method": "One abrupt interface between two stoichiometric slabs in vacuum, at 0 K, with the film strained to the substrate. Indices are on the axes of each space group's standard setting. Each crystal was relaxed beforehand in r²SCAN+rVV10 in VASP. The learned potential PET-MAD ranked its faces and endings, and with D3 chose the arrangement, and but for magnetic metals and some other magnets set the film's thinning and inner displacements and each slab's far face, which DFT holds as they are. r²SCAN+rVV10 in our DFT code (PAW, 480 eV, dipole correction) relaxed up to 6 Å on each side of the interface, and the same atoms of each slab alone, for up to three pairs of endings. The values are those of the pair with the highest work of separation less the cost of its two cuts, which is the potential's less what the bare slabs gain in DFT.", "check_against_measurements": {"summary": "The works were compared with published values for 30 pairs. The 6 pairs of solid elements, whose values rest on estimated surface energies, were 0.27 J/m² off (root mean square), but the 24 of a metal on a carbide, nitride or boride, mostly measured as liquid drops and then raised by 28% (the median by which the solid metals' calculated surface energies exceed their liquids' measured surface tensions), were 1.3 J/m² too high on average, and their differences hardly beat predicting none (1.15 against 1.26 J/m²). The work functions of 41 faces, nearly all of elements, were 0.31 eV off, and 0.11 eV too low on average. Works between other compounds, and the distance, are unchecked. About a fifth of the library was added after this comparison: most of its magnets, ordered alloys and semimetals, every crystal of over 24 atoms, and those with Pr, Nd or a noble gas.", "properties": {"work of separation": {"bar": "missed, with an error in a change of 1.18 J/m², against a bar of 0.45 and 1.44 for predicting no change", "least_change_taken_as_resolved": "1.45 J/m²"}, "contact potential": {"bar": "missed, with an error in a change of 0.41 eV, against a bar of 0.30 and 0.82 for predicting no change", "least_change_taken_as_resolved": "0.45 eV"}}}, "warnings": ["Nothing tests how far the two crystals would react in time, or whether this interface could be grown. Other faces, endings or oxygen contents can give very different values."], "caution": "Some of these results are doubtful; see the notes after them.", "substrate": {"formula": "W2C", "space_group": "Pbcn", "lattice_lengths_A": [4.705, 6.063, 5.194], "face": "(101)", "cells_in_the_ending": 1, "outer_planes_before_relaxing": "W₂, WC₂ at 0.4 Å, W at 0.6 Å, W₂ at 1.8 Å", "on_the_relaxed_bare_face": "each element's outermost atom lies at a depth of 0.0 Å for C and 0.3 Å for W", "bare_work_function_eV": 4.52}, "film": {"formula": "MoSi2", "space_group": "I4/mmm", "lattice_lengths_A": [3.198, 3.198, 7.817], "face": "(101)", "cells_in_the_ending": 1, "outer_planes_before_relaxing": "Si, Mo at 1.0 Å, Si at 2.0 Å, Si at 3.0 Å", "on_the_relaxed_bare_face": "each element's outermost atom lies at a depth of 0.0 Å for Si and 0.9 Å for Mo", "note": "The lattice lengths are the unstrained crystal's, and the bare levels the strained film's.", "bare_work_function_eV": 5.08}, "fit": "6 cells of MoSi₂(101) on 2 of W₂C(101), with [1-5-1] along [1-1-1], in 85.0 Å² and 156 atoms; the film is strained by +3.5% and +1.4% in the plane and −0.9% along its normal", "values": {"work_of_separation_J_per_m2": 3.84, "shortest_distance_across_A": 1.97, "contact_potential_eV": 0.56}, "standard_errors": {"work_of_separation_J_per_m2": 0.01, "contact_potential_eV": 0.12, "shortest_distance_across_A": 0.1}, "definitions": {"work_of_separation_J_per_m2": "The energy to part the interface into two relaxed slabs, with the film still strained.", "shortest_distance_across_A": "The shortest distance between an atom of the substrate and one of the film.", "contact_potential_eV": "The film's work function less the substrate's, on the bare faces that join.", "standard_errors": "Rough allowances for tied endings, a field in a slab, charge in r²SCAN's bands or a semimetal's gap on the k-mesh. They aren't statistical, and leave out the method's own error."}, "search": ["the learned potential PET-MAD, with D3's dispersion, relaxed 96 placings of 3 pairs of endings, and has a work of separation of 4.16 J/m² for this one", "W₂C ends, before relaxing and in one cell of its face, in W₂, WC₂ at 0.4 Å, W at 0.6 Å, W₂ at 1.8 Å", "MoSi₂ ends, before relaxing and in one cell of its face, in Si, Mo at 1.0 Å, Si at 2.0 Å, Si at 3.0 Å"], "other_endings": ["in the same DFT with W₂C ending in W, W₂ at 1.2 Å, WC₂ at 1.5 Å, W at 1.7 Å (the cut goes through a plane of W₂, and leaves it partly filled, with W), which ranks 0.10 J/m² behind: contact potential +0.80 eV and work of separation 3.82 J/m², with a bare work function of 4.28 eV for W₂C and Si–C nearest across (its joined cell's furthest atom, of Si, moved 1.04 Å)", "in the same DFT with W₂C ending in WC₂, W₂ at 0.5 Å, W₂ at 1.7 Å, WC₂ at 2.1 Å (the cut goes through a plane of W₂C₂, and leaves it partly filled, with WC₂), which ranks 0.42 J/m² behind: contact potential +0.50 eV and work of separation 3.49 J/m², with a bare work function of 4.58 eV for W₂C and Si–C nearest across (its joined cell's furthest atom, of Si, moved 0.95 Å)", "another pair of endings ties with the first, in this ranking or in the potential's alone, so its values could have come first"], "bonding": "shortest distance across 1.97 Å (Si–C, the film's atom first); contacts within 1.17 times their covalent radii and 0.7 Å of both atoms' shortest: Si–C 3.5 per nm² at 1.97–2.09 Å, Mo–C 2.4 per nm² at 2.29–2.46 Å, Si–W 20.0 per nm² at 2.40–3.03 Å, Mo–W 10.6 per nm² at 2.73–3.47 Å", "structure": {"cell_A": [[6.063, 7.008, 0.0], [-6.063, 7.008, 0.0], [0.0, 0.0, 35.84]], "symbols": "W W C C W W W W C C W W W W C C W W W W C C W W W W C C W W W W C C W W W W C C W W W W C C W W W W C C W W W W C C W W W W C C W W W W C C W W W W C C W W W W C C W W Si Mo Si Si Mo Si Si Mo Si Si Mo Si Si Mo Si Si Mo Si Si Mo Si Si Mo Si Si Mo Si Si Mo Si Si Mo Si Si Mo Si Si Mo Si Si Mo Si Si Mo Si Si Mo Si Si Mo Si Si Mo Si Si Mo Si Si Mo Si Si Mo Si Si Mo Si Si Mo Si Si Mo Si", "substrate_atoms": 84, "positions_from_the_learned_potential_A": [[-2.26, 9.78, 6.69], [0.66, 2.98, 6.77], [-3.91, 8.51, 6.54], [0.71, 5.0, 6.76], [-5.21, 7.0, 7.2], [-2.43, 7.19, 7.32], [2.31, 4.92, 8.19], [-0.75, 11.88, 8.33], [-2.29, 10.43, 8.58], [5.33, 6.93, 8.56], [-0.71, 9.02, 8.82], [-3.82, 8.98, 8.86], [3.78, 6.79, 10.02], [0.76, 6.77, 10.06], [2.3, 5.33, 10.28], [0.74, 1.85, 10.35], [0.75, 3.95, 10.57], [-2.28, 10.9, 10.62], [-3.78, 8.74, 11.76], [-0.74, 8.7, 11.81], [-2.3, 7.28, 12.07], [-0.73, 10.78, 12.07], [-0.74, 12.87, 12.32], [2.29, 5.82, 12.37], [-2.28, 10.68, 13.52], [0.77, 3.62, 13.53], [-3.76, 9.21, 13.82], [0.76, 5.71, 13.8], [-5.31, 7.81, 14.1], [-2.28, 7.76, 14.12], [2.27, 5.58, 15.29], [-0.76, 12.56, 15.31], [-2.3, 11.14, 15.63], [-0.74, 7.66, 15.56], [-0.72, 9.75, 15.8], [2.19, 2.72, 15.87], [-2.28, 7.53, 16.97], [-5.28, 7.44, 17.06], [2.19, 6.0, 17.48], [0.81, 2.43, 17.67], [0.66, 4.55, 17.53], [3.77, 4.73, 17.68], [-2.26, 2.78, 6.69], [0.66, 9.99, 6.77], [2.15, 8.51, 6.54], [0.71, 12.01, 6.76], [0.86, 7.0, 7.2], [3.63, 7.19, 7.32], [-3.75, 4.92, 8.19], [-0.75, 4.87, 8.33], [-2.29, 3.43, 8.58], [-0.74, 6.93, 8.56], [-0.71, 2.01, 8.82], [2.25, 8.98, 8.86], [-2.28, 6.79, 10.02], [-5.3, 6.77, 10.06], [-3.77, 5.33, 10.28], [0.74, 8.86, 10.35], [0.75, 10.95, 10.57], [-2.28, 3.89, 10.62], [2.29, 8.74, 11.76], [-0.74, 1.69, 11.81], [3.77, 7.28, 12.07], [-0.73, 3.78, 12.07], [-0.74, 5.86, 12.32], [-3.78, 5.82, 12.37], [-2.27, 3.64, 13.48], [0.74, 10.62, 13.56], [2.3, 9.2, 13.83], [0.73, 12.72, 13.8], [0.75, 7.79, 14.05], [3.8, 7.74, 14.13], [-3.73, 5.59, 15.15], [-0.7, 5.55, 15.31], [-2.25, 4.11, 15.49], [5.33, 7.63, 15.61], [-0.71, 2.71, 15.88], [2.35, 9.61, 15.87], [3.75, 7.47, 16.98], [0.84, 7.5, 16.95], [-3.75, 6.07, 17.19], [0.79, 9.5, 17.37], [0.84, 11.5, 17.23], [-2.27, 4.59, 17.49], [-1.08, 8.45, 29.3], [-0.2, 6.07, 28.48], [0.69, 8.34, 27.58], [1.54, 6.04, 26.63], [-0.61, 7.18, 25.6], [0.26, 9.49, 24.64], [1.12, 7.21, 23.68], [-1.04, 8.35, 22.71], [-0.12, 6.01, 21.73], [0.67, 8.37, 20.74], [-1.42, 4.79, 19.92], [-0.74, 6.97, 18.88], [1.95, 4.95, 29.3], [-3.23, 9.57, 28.48], [3.72, 4.84, 27.58], [-1.49, 9.54, 26.63], [2.42, 3.68, 25.6], [3.29, 5.99, 24.64], [-1.93, 10.7, 23.67], [1.99, 4.85, 22.66], [-3.2, 9.49, 21.67], [3.58, 4.83, 20.67], [-4.55, 8.26, 19.83], [-3.29, 9.59, 18.24], [1.95, 9.62, 29.3], [2.83, 7.24, 28.48], [3.72, 9.51, 27.58], [4.58, 7.21, 26.63], [2.42, 8.35, 25.6], [-2.77, 3.65, 24.64], [4.15, 8.36, 23.68], [1.99, 9.51, 22.72], [2.87, 7.17, 21.69], [3.75, 9.5, 20.81], [1.55, 6.14, 19.7], [2.35, 8.52, 18.83], [-4.11, 7.28, 29.3], [-3.23, 4.9, 28.48], [-2.34, 7.17, 27.58], [-1.49, 4.87, 26.63], [-3.65, 6.01, 25.6], [-2.77, 8.32, 24.64], [-1.9, 6.04, 23.69], [-4.07, 7.19, 22.74], [-3.19, 4.82, 21.78], [-2.34, 7.2, 20.81], [1.63, 10.68, 19.9], [-3.79, 5.96, 19.1], [4.99, 6.12, 29.3], [-0.2, 10.74, 28.48], [0.69, 13.01, 27.58], [1.54, 10.71, 26.63], [-0.61, 11.85, 25.6], [-5.8, 7.16, 24.64], [1.11, 11.87, 23.7], [4.99, 6.01, 22.71], [-0.18, 10.66, 21.75], [0.67, 13.11, 20.92], [-1.48, 9.47, 19.84], [-0.46, 11.82, 19.28], [-1.08, 3.78, 29.3], [-0.2, 1.4, 28.48], [0.69, 3.67, 27.58], [-4.52, 8.38, 26.63], [-0.61, 2.51, 25.6], [0.26, 4.82, 24.64], [1.13, 2.54, 23.67], [-1.03, 3.67, 22.71], [-0.18, 1.36, 21.71], [0.75, 3.7, 20.65], [4.59, 7.19, 19.77], [-0.98, 2.38, 18.53]], "relaxed_positions_A": [[-2.26, 9.78, 6.69], [0.66, 2.98, 6.77], [-3.91, 8.51, 6.54], [0.71, 5.0, 6.76], [-5.21, 7.0, 7.2], [-2.43, 7.19, 7.32], [2.31, 4.92, 8.19], [-0.75, 11.88, 8.33], [-2.29, 10.43, 8.58], [5.33, 6.93, 8.56], [-0.71, 9.02, 8.82], [-3.82, 8.98, 8.86], [3.78, 6.79, 10.02], [0.76, 6.77, 10.06], [2.3, 5.33, 10.28], [0.74, 1.85, 10.35], [0.75, 3.95, 10.57], [-2.28, 10.9, 10.62], [-3.78, 8.74, 11.76], [-0.74, 8.7, 11.81], [-2.3, 7.28, 12.07], [-0.73, 10.78, 12.07], [-0.74, 12.87, 12.32], [2.29, 5.82, 12.37], [-2.29, 10.68, 13.49], [0.76, 3.62, 13.54], [-3.78, 9.2, 13.83], [0.74, 5.7, 13.8], [-5.34, 7.82, 14.13], [-2.31, 7.75, 14.11], [2.24, 5.57, 15.29], [-0.78, 12.6, 15.31], [-2.3, 11.16, 15.56], [-0.71, 7.63, 15.48], [-0.75, 9.71, 15.75], [2.24, 2.71, 15.9], [-2.15, 7.29, 16.92], [-5.3, 7.55, 17.09], [2.25, 6.08, 17.49], [0.83, 2.57, 17.5], [0.73, 4.63, 17.61], [3.8, 4.72, 17.56], [-2.26, 2.78, 6.69], [0.66, 9.99, 6.77], [2.15, 8.51, 6.54], [0.71, 12.01, 6.76], [0.86, 7.0, 7.2], [3.63, 7.19, 7.32], [-3.75, 4.92, 8.19], [-0.75, 4.87, 8.33], [-2.29, 3.43, 8.58], [-0.74, 6.93, 8.56], [-0.71, 2.01, 8.82], [2.25, 8.98, 8.86], [-2.28, 6.79, 10.02], [-5.3, 6.77, 10.06], [-3.77, 5.33, 10.28], [0.74, 8.86, 10.35], [0.75, 10.95, 10.57], [-2.28, 3.89, 10.62], [2.29, 8.74, 11.76], [-0.74, 1.69, 11.81], [3.77, 7.28, 12.07], [-0.73, 3.78, 12.07], [-0.74, 5.86, 12.32], [-3.78, 5.82, 12.37], [-2.28, 3.64, 13.5], [0.73, 10.63, 13.54], [2.3, 9.2, 13.79], [0.72, 12.72, 13.81], [0.76, 7.78, 14.01], [3.79, 7.74, 14.14], [-3.78, 5.6, 15.2], [-0.68, 5.52, 15.33], [-2.28, 4.14, 15.52], [5.3, 7.65, 15.67], [-0.75, 2.73, 15.86], [2.29, 9.65, 15.82], [3.73, 7.59, 17.14], [0.82, 7.53, 16.89], [-3.85, 6.06, 17.21], [0.68, 9.51, 17.28], [0.75, 11.52, 17.31], [-2.41, 4.53, 17.56], [-0.93, 9.24, 29.31], [-0.05, 6.86, 28.49], [0.84, 9.13, 27.59], [1.69, 6.83, 26.64], [-0.46, 7.97, 25.62], [0.41, 10.28, 24.66], [1.27, 7.97, 23.68], [-0.89, 9.12, 22.72], [0.01, 6.76, 21.71], [0.89, 9.11, 20.74], [-1.32, 5.69, 19.78], [-0.55, 7.94, 18.93], [2.1, 5.73, 29.31], [-3.08, 10.36, 28.49], [3.87, 5.62, 27.59], [-1.34, 10.33, 26.64], [2.57, 4.46, 25.62], [3.44, 6.77, 24.66], [-1.79, 11.47, 23.69], [2.12, 5.61, 22.66], [-3.09, 10.28, 21.66], [3.8, 5.56, 20.72], [-4.46, 8.99, 19.75], [-2.53, 9.32, 18.15], [2.1, 10.4, 29.31], [2.98, 8.02, 28.49], [3.87, 10.29, 27.59], [4.73, 7.99, 26.64], [2.57, 9.14, 25.62], [-2.62, 4.44, 24.66], [4.3, 9.14, 23.69], [2.14, 10.27, 22.74], [2.99, 7.91, 21.68], [3.87, 10.23, 20.78], [1.74, 6.81, 19.6], [2.32, 9.33, 18.56], [-3.96, 8.07, 29.31], [-3.08, 5.69, 28.49], [-2.19, 7.96, 27.59], [-1.34, 5.66, 26.64], [-3.5, 6.8, 25.62], [-2.62, 9.11, 24.66], [-1.76, 6.81, 23.7], [-3.92, 7.97, 22.73], [-3.0, 5.6, 21.77], [-2.21, 8.0, 20.82], [1.78, 11.43, 19.96], [-3.52, 6.68, 19.08], [5.14, 6.9, 29.31], [-0.05, 11.53, 28.49], [0.84, 13.8, 27.59], [1.69, 11.5, 26.64], [-0.46, 12.64, 25.62], [-5.65, 7.94, 24.66], [1.27, 12.65, 23.71], [5.16, 6.78, 22.75], [-0.01, 11.45, 21.81], [0.82, 13.8, 20.86], [-1.22, 10.28, 19.92], [-0.43, 12.64, 19.11], [-0.93, 4.56, 29.31], [-0.05, 2.18, 28.49], [0.84, 4.45, 27.59], [-4.37, 9.16, 26.64], [-0.46, 3.3, 25.62], [0.41, 5.61, 24.66], [1.27, 3.3, 23.68], [-0.87, 4.45, 22.67], [-0.03, 2.11, 21.72], [0.87, 4.48, 20.6], [4.78, 7.83, 19.88], [-0.89, 2.68, 18.46]], "largest_force_eV_per_A": 0.074}, "notes_on_the_results": {"warnings": ["The joined cell has rearranged, moving an atom of Si in MoSi₂ by 2.4 Å, and another search could end elsewhere."]}, "run_times": ["structure search with the learned potential PET-MAD and D3 (156 atoms): 550 s on 16 vCPUs (AMD EPYC).", "r²SCAN+rVV10 relaxation of a slab in our DFT code, 7 runs (72 to 156 atoms): 56 to 872 s each on 16 vCPUs (AMD EPYC, Intel Xeon).", "r²SCAN+rVV10 single point of a slab in our DFT code, 7 runs (72 to 156 atoms): 40 to 586 s each on 16 vCPUs (AMD EPYC, Intel Xeon)."]}